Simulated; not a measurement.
{"formula": "LaMg4Ir", "space_group": "Pmma", "property": "orbital make-up of the electronic states", "method": {"name": "r²SCAN, with Löwdin's projections of the states", "program": "our DFT code", "known_error": "In our tests on 61 crystals, our DFT code and VASP agreed within 0.05 eV on a centre and 1 point on a share nine times in ten, but another choice of orbitals often changes a share by 10 to 60% of itself, and typically moves a centre by 0.1 eV, or by 0.3 for an early metal's d and 0.7 for a metal's p."}, "notes": ["Our DFT code projects the states on free atoms' orbitals, made orthogonal by Löwdin's method, and our own script averages over energy, so counts and shares are approximate.", "A shell's centre is the mean energy of the middle 80% of its filled states, over all its element's atoms, and its marks are the means around their 10% and 90% points. Its count includes its share of the bonds, so a formally empty shell has one too.", "Energies are from the Fermi level, and states are counted down to −12 eV, or −17 for La 5d. A shell may have gaps between its marks, so its centre is a mean and needn't be a level. Weight in a distant band can pull a mark far out, and the centre too.", "Densities of states are of both spins, and are converged to about 5%, except beside narrow peaks and in dips. Those at the Fermi level are averaged over about 0.1 eV, so beside a steep edge they take in its tail.", "The d shell of La is wide enough to take in part of the neighbours' states, so its weight in the filled states and at the Fermi level can be too high.", "The f shell of La is empty in the free atom, so its count is mixed in from other states, and its weight in the filled states and at the Fermi level depends much on the projection.", "These states are calculated without spin–orbit coupling, which would split Ir 5d."], "caution": "Some of these results are doubtful; see the notes after them.", "structure": {"cell": {"a": 8.454, "b": 4.419, "c": 7.502}, "sites": [["La", "2e", 0.25, 0, 0.4158], ["Mg", "2a", 0, 0, 0], ["Mg", "2f", 0.25, 0.5, 0.0337], ["Mg", "4j", 0.0661, 0.5, 0.7062], ["Ir", "2e", 0.25, 0, 0.7815]], "relaxed_in": "r²SCAN", "starting_structure": "a calculated one from the Alexandria database"}, "values": {"filled_shells": {"La 5d": {"electrons_per_atom": 2.7, "centre_eV": -1.66, "lower_mark_eV": -3.5, "upper_mark_eV": -0.3}, "La 4f": {"electrons_per_atom": 0.2, "centre_eV": -1.63, "lower_mark_eV": -3.0, "upper_mark_eV": -0.2}, "Ir 5d": {"electrons_per_atom": 8.6, "centre_eV": -2.51, "lower_mark_eV": -3.4, "upper_mark_eV": -1.4}}, "states_at_the_fermi_level_per_eV_per_atom": 0.5, "mean_states_per_eV_per_atom_in_ranges_from_the_fermi_level": {"−1.5 to 0 eV": 0.51, "−0.3 to 0 eV": 0.5, "0 to 0.3 eV": 0.57, "0 to 1.5 eV": 0.54}, "shares_at_the_fermi_level_percent": {"La 5d": 32, "Ir 5d": 11, "La 4f": 3, "the rest": 54}, "states_at_the_fermi_level_per_eV_per_atom_of_its_element": {"La 5d": 0.94, "La 4f": 0.093, "Ir 5d": 0.32}}, "ground_state": {"method": "r²SCAN", "program": "our DFT code", "energy_above_hull_meV_per_atom": 9, "magnetic_order": "none"}, "notes_on_the_results": {"notes": ["Within 1.5 eV of the Fermi level the density of states, per eV and atom and averaged over about 0.1 eV, is highest (0.81) at the upper end of that range. Within 1.5 eV of the Fermi level it is lowest (0.30) at +1.05 eV.", "The rest of the states lies in shells that aren't named, such as most elements' outer s, or in no orbital, as between the atoms. At the Fermi level it is so large that the named shells are a poor description. Most metals' empty p shells aren't projected on, so their neighbours' counts and shares take in part of that weight."]}, "run_times": {"this_property": ["Our DFT code, r²SCAN single point with density of states (12 atoms, 200 k-points, 1,080-point k-mesh for the density of states): 28 s on 16 vCPUs (AMD EPYC)."]}}